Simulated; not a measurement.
{"formula": "LiMgAl3H12", "space_group": "P2_1/c", "property": "lattice thermal conductivity", "of": {"temperature_K": 600}, "method": {"name": "the phonons' Boltzmann equation with three-phonon, four-phonon and isotope scattering, and wave-like tunnelling between branches, on forces from r²SCAN", "program": "The DFT code, phono3py 4.13 and FourPhonon 1.3, with our own scripts for the force constants", "known_error": "In our tests near 300 K, some in PBEsol, crystals that were too anharmonic for this method or had imaginary modes came out at 0.3 to 4 times the measured value."}, "notes": ["The crystal is taken as perfectly ordered, and any mixing of its elements on one kind of site, as in a solid solution, would usually lower the conductivity, and greatly if their masses differ widely.", "An element's sites are numbered in the order in which the structure lists them.", "Wavevectors q are in the reciprocal axes of the conventional cell.", "The remaining notes are on the crystal's structure and ground state.", "The gap in r²SCAN is typically 20 to 30% too narrow, by our tests."], "caution": "Some of these results are doubtful; see the notes after them.", "values": {"conductivity_W_per_m_K": null}, "structure": {"cell": {"a": 8.278, "b": 8.741, "c": 14.019, "beta": 124.71}, "sites": [["Li", "4e", 0.1305, 0.0281, 0.3806], ["Mg", "4e", 0.3707, 0.0308, 0.1168], ["Al", "4e", 0.0411, 0.7485, 0.0034], ["Al", "4e", 0.2354, 0.1313, 0.8452], ["Al", "4e", 0.4765, 0.6226, 0.8608], ["H", "4e", -0.0014, 0.6253, 0.9072], ["H", "4e", 0.0507, 0.6867, 0.1146], ["H", "4e", 0.0422, 0.0271, 0.7841], ["H", "4e", 0.1261, 0.1204, 0.0623], ["H", "4e", 0.2098, 0.1883, 0.323], ["H", "4e", 0.2452, 0.661, 0.5463], ["H", "4e", 0.2986, 0.073, 0.5461], ["H", "4e", 0.3409, 0.624, 0.9088], ["H", "4e", 0.3609, 0.1039, 0.9856], ["H", "4e", 0.3786, 0.5066, 0.7513], ["H", "4e", 0.3839, 0.0709, 0.8123], ["H", "4e", 0.4786, 0.7123, 0.3078]], "relaxed_in": "r²SCAN", "starting_structure": "a calculated one from the Materials Project"}, "ground_state": {"method": "r²SCAN", "program": "dft", "energy_above_hull_meV_per_atom": 39, "magnetic_order": "none"}, "notes_on_the_results": {"notes": ["The conductivity isn't settled, since in displacements as large as thermal motion's at 600 K the cubic forces are 31.3% of the harmonic ones, and we trust force constants of the lattice at rest only up to 30%. The fitted force constants give no imaginary phonon.", "Its phonons' widths are on average 38.1% of their frequencies, counting none as over 100%, where we trust this perturbation theory only up to 8%. Without four-phonon scattering, whose calculated rates are unsure once they are so high, the mean width would be 11.8%. The solution itself came to 1.19 W/(m K), as a mean over directions. That and the figures below may be far off, and count as no values. In our tests, crystals that were too anharmonic mostly came out at 0.4 to 0.9 times their measured conductivities, but CuI at 4 times. The force constants were fitted to the forces in 70 randomly displaced supercells, with Born charges found by perturbation theory with r²SCAN.", "By direction, the solution came to 1.20 W/(m K) along a, 1.17 along b and 1.20 along c.", "The heat capacity is 2.44 MJ/(m³ K). In displacements as large as classical thermal motion's, the cubic forces are 31% of the harmonic ones. The strongest bonds set that figure, which says little of a loosely held atom. Over all the modes, most of which carry little heat, the phonons' widths are on average 38.1% of their frequencies, and would be 11.8% without four-phonon scattering. Four-phonon collisions make 62% of the scattering of those that carry the heat.", "Half of the heat is carried by phonons below 46 cm⁻¹, and nine tenths below 155, in a spectrum that reaches 2022 and whose widest gap runs from 975 to 1778. Half is carried by free paths of over 1.6 nm, in modes that hold 0.33% of the heat capacity. Half is carried by phonons that are faster than 2.9 km/s, and half by those that live longer than 0.60 ps. These medians follow whichever modes still carry the heat, so more scattering can raise them.", "By frequency, in steps of 50 cm⁻¹ from zero, the shares of the heat are 59, 24, 7, 3, 1, 1, 0 and 0%, with 5% above 400. By branch, counted from the lowest at each wavevector, the first 6 carry 14, 39, 15, 4, 3 and 3%, and the other 198 together 23%.", "These are the 8 modes with the largest shares of the heat on this mesh of 45 wavevectors, each with its number of equivalent wavevectors, its frequency, speed and lifetime, and their joint share: branch 2 at q = (0, 0, 1/3), ×2, 31 cm⁻¹, 3.1 km/s, 4.5 ps, 13.1%; branch 2 at q = (1/5, 0, −1/3), ×2, 32 cm⁻¹, 3.4 km/s, 2.2 ps, 6.4%; branch 3 at q = (1/5, 0, −1/3), ×2, 41 cm⁻¹, 4.5 km/s, 1.1 ps, 5.6%; branch 2 at q = (0, 1/3, 0), ×2, 44 cm⁻¹, 3.2 km/s, 1.1 ps, 5.1%; branch 2 at q = (1/5, 0, 0), ×2, 32 cm⁻¹, 3.2 km/s, 1.7 ps, 4.8%; branch 3 at q = (1/5, 0, 0), ×2, 49 cm⁻¹, 4.5 km/s, 0.82 ps, 4.8%; branch 1 at q = (1/5, 0, 0), ×2, 31 cm⁻¹, 3.1 km/s, 1.1 ps, 3.2%; branch 2 at q = (1/5, 1/3, −1/3), ×4, 46 cm⁻¹, 2.6 km/s, 0.71 ps, 3.1%. The modes nearest Γ also stand for the longer waves that the mesh misses, so their shares, and those of the lowest frequencies, depend on the mesh. The four-phonon rates are sampled at random, so the lifetime and share of a mode that is scattered mostly that way can be far off.", "It would be 24% higher without four-phonon scattering, the same with one isotope of each element, and the same by relaxation times, which treat every collision as resisting the flow. Tunnelling between modes gives 90% of it, or 1.1 W/(m K), which is left out of the shares of the heat above. Our own correction for the longest sound waves, which phono3py's mesh samples poorly, gives 2% of the conductivity. In grains of 100 nm, whose walls scatter every phonon, it is 1.19 W/(m K), or 100% as much. That includes 1.1 W/(m K) of tunnelling, which was calculated again with the walls' scattering added to the modes' widths. Of the heat in those grains, tunnelling aside, half is carried below 48 cm⁻¹ and nine tenths below 160, and the lowest three branches carry 66%. Tunnelling isn't calculated again for the mean values without four-phonon scattering and with one isotope of each element, but is held at 1.1 W/(m K).", "By the fitted force constants, the lowest optical mode at Γ is 63 cm⁻¹, with 59% of its kinetic energy on Al (33% on Al3 and 19% on Al2), 18% on Mg and 18% on H; and the lowest mode of the waves that double the cell, at q = (0, 0, 1/2), is 43 cm⁻¹, moving the atoms mostly along b, with 63% of its kinetic energy on Al (23% on Al1 and 22% on Al3), 20% on Mg and 11% on H. A mode can be low because its atoms are heavy, so these shares needn't show which atom is held most loosely.", "At 600 K its phonons are strongly damped. Heat then also shifts their frequencies, which is left out, and can change the value by a third or more. The widths and the four-phonon share may be too high, and the conductivity too low, since the crystal has stiff bonds, with phonons up to 2022 cm⁻¹, and where such bonds swing, as in a molecular ion, this method can overstate four-phonon scattering. Hydrogen's zero-point motion is large, and its effect on the force constants is left out. In our test, r²SCAN gave LiH 1.5 times its measured conductivity, and NaH 3 times a pressed pellet's.", "A separate calculation of its harmonic spectrum, by frozen waves, found no imaginary mode at its own wavevectors."]}, "run_times": {"this_property": ["Drawing of randomly displaced supercells: 16 s on 4 vCPUs (AMD EPYC).", "r²SCAN single point, 74 runs: from 9 s (204 atoms, 4 k-points) to 1.9 min (340 atoms, 4 k-points) on 16 vCPUs, summing to 28 min.", "r²SCAN DFPT permittivity and Born charges with their ground state (68 atoms, 12 k-points, further k-points of its own for the field's response): 22 s on 16 vCPUs (AMD EPYC).", "phono3py and FourPhonon, phonon Boltzmann transport with three-phonon scattering and randomly sampled four-phonon processes, after a fit of force constants to given forces (68 atoms, 45 three-phonon q-points): 35 min on 32 vCPUs (AMD EPYC).", "Together these used 26 vCPU-hours."]}}